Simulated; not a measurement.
{"formula": "WNiP2", "space_group": "P6_3/mmc", "property": "surface energy and work function", "of": {"face": "(0 0 0 1)", "termination": "half a plane of Ni, with P at 1.26 Å beneath it as cut"}, "method": {"name": "r²SCAN on a slab", "program": "dft", "known_error": "In our r²SCAN tests, work functions were 0.2 eV too low on average and up to 0.7 (37 faces of 16 crystals), and five elements' mean surface energies within 21% of measurement; compounds' are untested."}, "notes": ["The slab has no spin, so any moment that Ni would take up at the face is left out.", "The surface stress is rough: in our test on one face of a metal, it went from 0.8 to 1.9 N/m with the mesh and the thickness.", "The cut leaves half of one plane on each side, and a face that ends in a whole plane can have very different values.", "The cut breaks 31.2 Ni–P (2.30 Å) and 10.4 W–Ni (2.79 Å) bonds per nm², for the two new faces together.", "The slab is bare and stoichiometric. A learned potential (PET-OMat) chose its cut and starting positions, from which r²SCAN relaxed it. A reconstruction may have been missed, and no other thickness was tried.", "The values leave out spin–orbit coupling."], "caution": "The crystal's structure or ground state is in some doubt; see the notes after the results.", "structure": {"cell": {"a": 3.331, "c": 11.174}, "sites": [["W", "2b", 0, 0, 0.25], ["Ni", "2a", 0, 0, 0], ["P", "4f", "1/3", "2/3", 0.1127]], "relaxed_in": "r²SCAN", "starting_structure": "a calculated one from the Materials Project", "slab": {"atoms": 16, "thickness_A": 11.2, "surface_cell": {"a": 3.33, "b": 5.77, "gamma": 90.0}}}, "values": {"surface_energy_J_per_m2": 1.86, "work_function_eV": 4.54, "tensile_surface_stress_averaged_over_directions_N_per_m": 2.9, "outer_atoms_move_out_from_slab_middle_A": {"Ni": -0.26}}, "ground_state": {"method": "r²SCAN", "program": "dft", "energy_above_hull_meV_per_atom": 0, "magnetic_order": "none"}, "notes_on_the_results": {"notes": ["Another cut of this face gives 1.88 J/m², as the mean of its two sides.", "The remaining notes are on the crystal's structure and ground state.", "Learned potentials relaxed some other structures of this formula and put them higher, and DFT didn't calculate them, so one may still be lower."]}, "run_times": {"this_property": ["The learned potential PET-OMat, first guess at the structure, which DFT may not use (8 atoms): 6 s on 4 vCPUs (Intel Xeon).", "The learned potential PET-OMat, screening and relaxations of candidate slabs, 3 runs (at most 112 atoms): from 18 s (1 face) to 2.9 min (14 faces) on 16 vCPUs, summing to 3.7 min.", "r²SCAN relaxation in a fixed cell, 3 runs (cell with vacuum, 6 steps): from 15 s (16 atoms, 77 k-points) to 68 s (48 atoms, 33 k-points) on 16 vCPUs, summing to 2.1 min.", "r²SCAN relaxation in a fixed cell (8 atoms, 121 k-points, cell with vacuum, 4 steps): 15 s on 4 vCPUs (AMD EPYC).", "r²SCAN single point (48 atoms, 68 k-points, cell with vacuum): 4 s on one H100 GPU.", "r²SCAN single point, 3 runs: from 15 s (16 atoms, 170 k-points, cell with vacuum) to 68 s (8 atoms, 2,244 k-points) on 16 vCPUs, summing to 2.1 min.", "r²SCAN single point, 4 runs: from 15 s (8 atoms, 1,734 k-points) to 1.9 min (16 atoms, 1,020 k-points) on 4 vCPUs, summing to 3.3 min.", "Together these used 2.4 vCPU-hours and 4 s of an H100.", "These runs were for 4 cuts of its faces together."]}}